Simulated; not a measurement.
{"formula": "V4GaPN2", "space_group": "P-6m2", "property": "magnetic moments under pressure", "method": {"name": "r²SCAN, from cells of slightly less and more volume with the shape and atoms relaxed, at 0 K", "program": "dft", "known_error": "In our tests of r²SCAN on three strongly magnetic metals, the net moment's fall with pressure was within 12% of the measured one in two of them, but three times too small in YFe₂, and in 29 crystals whose d ln m/d ln V was 1 or more, another meta-GGA found no magnetic order in half, and typically differed by a factor of two in the rest."}, "notes": ["The remaining notes are on the crystal's structure and ground state.", "r²SCAN can give a metal moments that are too large, or that the real one lacks, and can choose the wrong order."], "caution": "The crystal's structure or ground state is in some doubt; see the notes after the results.", "values": {"log_moment_slope_with_log_volume": 10.2, "hydrostatic_bulk_modulus_GPa": 182}, "structure": {"cell": {"a": 2.974, "c": 11.824}, "sites": [["V", "2g", 0, 0, 0.3585], ["V", "2h", "1/3", "2/3", 0.1787], ["Ga", "1a", 0, 0, 0], ["P", "1d", "1/3", "2/3", 0.5], ["N", "2i", "2/3", "1/3", 0.2635]], "relaxed_in": "r²SCAN", "starting_structure": "a calculated one from the Open Quantum Materials Database"}, "ground_state": {"method": "r²SCAN", "program": "dft", "energy_above_hull_meV_per_atom": 101, "magnetic_order": "antiferromagnetic"}, "notes_on_the_results": {"notes": ["With 2% less and more volume (steps of 0.02 in ln V), and the shape and atoms relaxed, in the same magnetic order, the pressure changes by +3.88 and −3.40 GPa, which is a bulk modulus of 182 GPa. Each 1% of volume changes a by 0.33% and c by 0.34%.", "The integral of the spin density's size, which is 0.26 μB per atom, changes by −19.13% when squeezed and by +21.63% when stretched, so d ln m/d ln V is 10.19.", "The remaining notes are on the crystal's structure and ground state.", "In its magnetic order, a distortion shifts atoms by up to 0.01 Å, which is averaged out in the structure that is given."]}, "run_times": {"this_property": ["r²SCAN relaxation in a fixed cell, 9 runs (16 atoms, 462 k-points, spin-polarised): from 22 s (2 steps) to 1.8 min (4 steps) on 16 vCPUs, summing to 8.9 min."]}}